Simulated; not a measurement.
{"formula": "ZrCo2Si2", "space_group": "I4/mmm", "property": "electric field gradients and quadrupole couplings", "method": {"name": "r²SCAN", "program": "dft", "known_error": "In our tests on 74 crystals, 83 quadrupole couplings of various elements lay typically 10% from the measured ones, and within 25% four times in five, though small ones can be far off."}, "notes": ["The gradients are for atoms at rest. Vzz is the tensor's principal value of largest size. A coupling is the size of eQVzz/h, for the isotope's tabulated quadrupole moment Q (Stone, IAEA, INDC(NDS)-0833, 2021)."], "caution": "Some of these results are doubtful; see the notes after them.", "values": {"sites": {"Zr": {"Vzz_1e21_V_per_m2": -1.02, "asymmetry": 0.0, "isotope": "91Zr", "quadrupole_coupling_size_MHz": 4.33, "highest_NQR_line_MHz": 1.3}, "Co": {"Vzz_1e21_V_per_m2": -0.83, "asymmetry": 0.0, "Vzz_axis": "along c", "isotope": "59Co", "quadrupole_coupling_size_MHz": 8.39, "highest_NQR_line_MHz": 1.8}, "Si": {"Vzz_1e21_V_per_m2": 1.29, "asymmetry": 0.0}}}, "structure": {"cell": {"a": 3.72, "c": 9.598}, "sites": [["Zr", "2a", 0, 0, 0], ["Co", "4d", 0, 0.5, 0.25], ["Si", "4e", 0, 0, 0.3772]], "relaxed_in": "r²SCAN", "starting_structure": "a calculated one from the Materials Project"}, "ground_state": {"method": "r²SCAN", "program": "dft", "energy_above_hull_meV_per_atom": 0, "magnetic_order": "none"}, "notes_on_the_results": {"notes": ["By Löwdin's projections, Co's d orbitals hold 8.03 electrons, and dxy + dx²−y² − (dxz + dyz)/2 − dz² is −0.08, with z along the axis of Vzz. These counts move charge from anions to cations, so they compare only between sites with like neighbours, and to about 0.03 electron. A positive imbalance makes Vzz more positive, but uneven p orbitals, which aren't counted, often outweigh it.", "At Zr and Si, a coarser mesh of k-points may change the gradient by up to a quarter, or by 0.04 × 10²¹ V/m² where it is small."]}, "run_times": {"this_property": ["r²SCAN single point with electric field gradients, 2 runs (5 atoms): 14 s (3,087 k-points) and 18 s (6,561 k-points) on 4 vCPUs.", "r²SCAN single point (5 atoms, 1,600 k-points): 13 s on 4 vCPUs (Intel Xeon).", "Together these used 3.0 vCPU-minutes."]}}